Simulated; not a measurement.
{"formula": "Rb2AuBr", "space_group": "Cmcm", "property": "orbital make-up of the electronic states", "method": {"name": "r²SCAN+rVV10, with Löwdin's projections of the states", "program": "our DFT code", "known_error": "In our tests on 61 crystals, our DFT code and VASP agreed within 0.05 eV on a centre and 1 point on a share nine times in ten, but another choice of orbitals often changes a share by 10 to 60% of itself, and typically moves a centre by 0.1 eV, or by 0.3 for an early metal's d and 0.7 for a metal's p."}, "notes": ["Our DFT code projects the states on free atoms' orbitals, made orthogonal by Löwdin's method, and our own script averages over energy, so counts and shares are approximate.", "A shell's centre is the mean energy of the middle 80% of its filled states, over all its element's atoms, and its marks are the means around their 10% and 90% points. Its count includes its share of the bonds, so a formally empty shell has one too.", "Energies are from the valence-band top, and states are counted down to −12 eV, or −17 for Rb 4p and Br 4p. A shell may have gaps between its marks, so its centre is a mean and needn't be a level. Weight in a distant band can pull a mark far out, and the centre too.", "The shares of the highest filled and the lowest empty state are means over any states that are degenerate with them. Those within 0.3 eV can differ, since a flatter band nearby can outweigh that state.", "These states are calculated without spin–orbit coupling, which would split Au 5d, Br 4p and Rb 4p."], "caution": "Some of these results are doubtful; see the notes after them.", "values": {"filled_shells": {"Rb 4p": {"electrons_per_atom": 6.0, "centre_eV": -11.71, "lower_mark_eV": -11.8, "upper_mark_eV": -11.6}, "Au 5d": {"electrons_per_atom": 9.9, "centre_eV": -2.95, "lower_mark_eV": -3.7, "upper_mark_eV": -2.2}, "Br 4p": {"electrons_per_atom": 5.8, "centre_eV": -3.44, "lower_mark_eV": -3.8, "upper_mark_eV": -3.2}}, "shares_within_0.3_eV_of_the_valence_band_top_percent": {"Au 5d": 5, "Br 4p": 1, "the rest": 94}, "shares_within_0.3_eV_of_the_conduction_band_bottom_percent": {"Br 4p": 2, "Au 5d": 1, "the rest": 97}, "shares_of_the_highest_filled_state_percent": {"Au 5d": 3, "Br 4p": 2, "the rest": 96}, "shares_of_the_lowest_empty_state_percent": {"Br 4p": 2, "the rest": 98}}, "structure": {"cell": {"a": 4.798, "b": 26.114, "c": 4.812}, "sites": [["Rb", "4c", 0, 0.0625, 0.25], ["Rb", "4c", 0, 0.3204, 0.25], ["Au", "4c", 0, 0.4671, 0.25], ["Br", "4c", 0, 0.1896, 0.25]], "relaxed_in": "r²SCAN+rVV10", "starting_structure": "a calculated one from the Alexandria database"}, "ground_state": {"method": "r²SCAN+rVV10", "program": "our DFT code", "energy_above_hull_meV_per_atom": 18, "magnetic_order": "none"}, "notes_on_the_results": {"notes": ["The highest energy at which Rb 4p holds most of the states is −11.49 eV, and the next band begins 7.05 eV above that.", "The rest of the states lies in shells that aren't named, such as most elements' outer s, or in no orbital, as between the atoms. At the valence-band top and conduction-band bottom it is so large that the named shells are a poor description. Most metals' empty p shells aren't projected on, so their neighbours' counts and shares take in part of that weight.", "The remaining notes are on the crystal's structure and ground state.", "In our tests on compounds of Rh, Ir, Pd, Pt or Au with oxygen or a halogen, so narrow a gap in r²SCAN+rVV10 was typically 45 to 65% narrower than HSE06's, which may itself be too wide."]}, "run_times": {"this_property": ["Our DFT code, r²SCAN+rVV10 single point with density of states (8 atoms, 6×6×6 k-mesh, 12×12×12 k-mesh for the density of states): 16 s on 16 vCPUs (AMD EPYC)."]}}